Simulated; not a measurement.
{"series": "Atoms on a site of S, in monolayer WS₂ under 2% biaxial compression", "what_changes": "what is put in", "about": "These values are gathered from the members' own records, and the series may have further members that aren't given here. A pair of members is compared in the methods that have both. The methods disagree on it if two put it in opposite orders, each by more than any stated margin, and it's otherwise too close to tell if one is within that margin. Signs are counted likewise. A percentage is null where the mean size is within the margin. Agreement between methods doesn't show that they're right.", "quantities": [{"quantity": "the neutral defect's formation energy, with every element from its own phase, in eV", "methods_and_checks": ["Plane-wave DFT, of single defects or pairs in free-standing monolayers, in cells of 72 to 252 sites at Γ, with no spin–orbit coupling. Each charge's lowest shape and spin was searched for, and charged cells are corrected to a lone defect. HSE06, r²SCAN+rVV10 and rev-vdW-DF2 are relaxed on their own lattices. The screened hybrid, whose exact exchange follows the sheet's screening, is a single point on HSE06's structure. X_Y is X on a site of Y, v a vacancy, ad an adatom and i an interstitial. The levels missed their lab check, by about 15% of the gap against 12 that were measured on substrates, and ordered those no better than chance. HSE06's type of doping was right in 24 of 26 cases. No formation energy was checked against a measurement."], "members": [{"member": "v_S", "HSE06": 2.65, "r²SCAN+rVV10": 2.69, "rev-vdW-DF2": 2.57}, {"member": "H_S", "HSE06": 2.62, "r²SCAN+rVV10": 2.62, "rev-vdW-DF2": 2.61}, {"member": "B_S", "HSE06": 4.36, "r²SCAN+rVV10": 4.29, "rev-vdW-DF2": 4.14}, {"member": "C_S", "HSE06": 3.97, "r²SCAN+rVV10": 3.81, "rev-vdW-DF2": 3.66}, {"member": "N_S", "HSE06": 1.93, "r²SCAN+rVV10": 1.54, "rev-vdW-DF2": 1.51}, {"member": "F_S", "HSE06": -0.01, "r²SCAN+rVV10": -0.38, "rev-vdW-DF2": -0.2}, {"member": "Si_S", "HSE06": 4.15, "r²SCAN+rVV10": 4.18, "rev-vdW-DF2": 3.89}, {"member": "P_S", "note": "The defect overlaps its images, so this value depends on the cell's size. In r²SCAN+rVV10 it moves by +0.14 eV from Γ to the zone's boundary. In r²SCAN+rVV10 and rev-vdW-DF2 a carrier spreads over the cell, unlike in HSE06.", "HSE06": 2.28, "r²SCAN+rVV10": 2.21, "rev-vdW-DF2": 2.06}, {"member": "Cl_S", "HSE06": 1.85, "r²SCAN+rVV10": 1.51, "rev-vdW-DF2": 1.52}, {"member": "Ge_S", "HSE06": 3.62, "r²SCAN+rVV10": 3.65, "rev-vdW-DF2": 3.35}, {"member": "As_S", "HSE06": 2.43, "r²SCAN+rVV10": 2.41, "rev-vdW-DF2": 2.3}, {"member": "Se_S", "HSE06": 0.48, "r²SCAN+rVV10": 0.54, "rev-vdW-DF2": 0.57}, {"member": "Br_S", "HSE06": 2.36, "r²SCAN+rVV10": 2.3, "rev-vdW-DF2": 2.28}, {"member": "Sb_S", "HSE06": 2.93, "r²SCAN+rVV10": 2.94, "rev-vdW-DF2": 2.79}, {"member": "Te_S", "HSE06": 1.46, "r²SCAN+rVV10": 1.55, "rev-vdW-DF2": 1.51}, {"member": "I_S", "HSE06": 3.03, "r²SCAN+rVV10": 3.03, "rev-vdW-DF2": 2.92}, {"member": "W_S", "note": "At the charge 0 the same atoms were 0.2 eV lower as another defect, in HSE06, which isn't counted.", "HSE06": 6.66, "r²SCAN+rVV10": 6.78, "rev-vdW-DF2": 6.6}, {"member": "Au_S", "HSE06": 3.74, "r²SCAN+rVV10": 3.9, "rev-vdW-DF2": 3.64}], "agreement": {"margin": 0.1, "all methods": {"on_each_member's_sign": {"agree": 17, "disagree": 0, "too_close_to_tell": 1}, "on_each_pair's_order": {"agree": 145, "disagree": 0, "too_close_to_tell": 8}}, "r²SCAN+rVV10 against HSE06": {"on_each_member's_sign": {"agree": 17, "disagree": 0, "too_close_to_tell": 1}, "on_each_pair's_order": {"agree": 145, "disagree": 0, "too_close_to_tell": 8}, "mean_difference": -0.0522, "mean_absolute_difference_as_percent_of_the_mean_size": 4.0, "mean_absolute_difference_in_changes_between_members_as_percent_of_their_mean_size": 10.3}, "rev-vdW-DF2 against HSE06": {"on_each_member's_sign": {"agree": 17, "disagree": 0, "too_close_to_tell": 1}, "on_each_pair's_order": {"agree": 145, "disagree": 0, "too_close_to_tell": 8}, "mean_difference": -0.155, "mean_absolute_difference_as_percent_of_the_mean_size": 6.1, "mean_absolute_difference_in_changes_between_members_as_percent_of_their_mean_size": 9.2}}}, {"quantity": "the (+1/0) level, in eV above the middle of each method's own gap", "methods_and_checks": ["Plane-wave DFT, of single defects or pairs in free-standing monolayers, in cells of 72 to 252 sites at Γ, with no spin–orbit coupling. Each charge's lowest shape and spin was searched for, and charged cells are corrected to a lone defect. HSE06, r²SCAN+rVV10 and rev-vdW-DF2 are relaxed on their own lattices. The screened hybrid, whose exact exchange follows the sheet's screening, is a single point on HSE06's structure. X_Y is X on a site of Y, v a vacancy, ad an adatom and i an interstitial. The levels missed their lab check, by about 15% of the gap against 12 that were measured on substrates, and ordered those no better than chance. HSE06's type of doping was right in 24 of 26 cases. No formation energy was checked against a measurement."], "members": [{"member": "v_S", "note": "No such level was found in or near the gap."}, {"member": "H_S", "note": "HSE06's gap is 2.55 eV.", "HSE06": -0.5, "screened hybrid": -0.5, "r²SCAN+rVV10": -0.48, "rev-vdW-DF2": -0.43}, {"member": "B_S", "note": "HSE06's gap is 2.55 eV.", "HSE06": -1.43, "screened hybrid": -1.4, "r²SCAN+rVV10": -1.29, "rev-vdW-DF2": -1.17}, {"member": "C_S", "note": "No such level was found in or near the gap."}, {"member": "N_S", "note": "HSE06's gap is 2.55 eV. At the charge +1 the carrier is lower when spread over the cell in HSE06, where a higher state that holds it is counted.", "HSE06": -1.59, "screened hybrid": -1.54, "r²SCAN+rVV10": -1.42, "rev-vdW-DF2": -1.32}, {"member": "F_S", "note": "HSE06's gap is 2.55 eV.", "HSE06": -0.05, "screened hybrid": 0.0, "r²SCAN+rVV10": 0.01, "rev-vdW-DF2": 0.01}, {"member": "Si_S", "note": "HSE06's gap is 2.55 eV.", "HSE06": -1.2, "screened hybrid": -1.2, "r²SCAN+rVV10": -1.17, "rev-vdW-DF2": -1.02}, {"member": "P_S", "note": "No such level was found in or near the gap."}, {"member": "Cl_S", "note": "HSE06's gap is 2.55 eV.", "HSE06": 0.26, "screened hybrid": 0.26, "r²SCAN+rVV10": 0.26, "rev-vdW-DF2": 0.25}, {"member": "Ge_S", "note": "HSE06's gap is 2.55 eV.", "HSE06": -1.09, "screened hybrid": -1.1, "r²SCAN+rVV10": -1.07, "rev-vdW-DF2": -0.92}, {"member": "As_S", "note": "HSE06's gap is 2.55 eV. The defect overlaps its images, so this value depends on the cell's size.", "HSE06": -1.51, "screened hybrid": -1.46}, {"member": "Se_S", "note": "No such level was found in or near the gap."}, {"member": "Br_S", "note": "HSE06's gap is 2.55 eV.", "HSE06": 0.2, "screened hybrid": 0.19, "r²SCAN+rVV10": 0.19, "rev-vdW-DF2": 0.19}, {"member": "Sb_S", "note": "HSE06's gap is 2.55 eV.", "HSE06": -1.29, "screened hybrid": -1.25, "r²SCAN+rVV10": -1.21, "rev-vdW-DF2": -1.14}, {"member": "Te_S", "note": "No such level was found in or near the gap."}, {"member": "I_S", "note": "HSE06's gap is 2.55 eV.", "HSE06": 0.11, "screened hybrid": 0.09, "r²SCAN+rVV10": 0.1, "rev-vdW-DF2": 0.1}, {"member": "W_S", "note": "HSE06's gap is 2.55 eV. At the charge 0 the same atoms were 0.2 eV lower as another defect, in HSE06, which isn't counted.", "HSE06": -0.37, "screened hybrid": -0.31, "r²SCAN+rVV10": -0.3, "rev-vdW-DF2": -0.28}, {"member": "Au_S", "note": "HSE06's gap is 2.55 eV.", "HSE06": -0.2, "screened hybrid": -0.18, "r²SCAN+rVV10": -0.18, "rev-vdW-DF2": -0.15}], "agreement": {"margin": 0.1, "all methods": {"on_each_member's_sign": {"agree": 11, "disagree": 0, "too_close_to_tell": 2}, "on_each_pair's_order": {"agree": 70, "disagree": 0, "too_close_to_tell": 8}}, "screened hybrid against HSE06": {"on_each_member's_sign": {"agree": 11, "disagree": 0, "too_close_to_tell": 2}, "on_each_pair's_order": {"agree": 71, "disagree": 0, "too_close_to_tell": 7}, "mean_difference": 0.02, "mean_absolute_difference_as_percent_of_the_mean_size": 3.5, "mean_absolute_difference_in_changes_between_members_as_percent_of_their_mean_size": 4.0}, "r²SCAN+rVV10 against HSE06": {"on_each_member's_sign": {"agree": 10, "disagree": 0, "too_close_to_tell": 2}, "on_each_pair's_order": {"agree": 60, "disagree": 0, "too_close_to_tell": 6}, "mean_difference": 0.0492, "mean_absolute_difference_as_percent_of_the_mean_size": 7.6, "mean_absolute_difference_in_changes_between_members_as_percent_of_their_mean_size": 8.0}, "rev-vdW-DF2 against HSE06": {"on_each_member's_sign": {"agree": 10, "disagree": 0, "too_close_to_tell": 2}, "on_each_pair's_order": {"agree": 60, "disagree": 0, "too_close_to_tell": 6}, "mean_difference": 0.106, "mean_absolute_difference_as_percent_of_the_mean_size": 16.0, "mean_absolute_difference_in_changes_between_members_as_percent_of_their_mean_size": 14.5}}}, {"quantity": "the (0/-1) level, in eV above the middle of each method's own gap", "methods_and_checks": ["Plane-wave DFT, of single defects or pairs in free-standing monolayers, in cells of 72 to 252 sites at Γ, with no spin–orbit coupling. Each charge's lowest shape and spin was searched for, and charged cells are corrected to a lone defect. HSE06, r²SCAN+rVV10 and rev-vdW-DF2 are relaxed on their own lattices. The screened hybrid, whose exact exchange follows the sheet's screening, is a single point on HSE06's structure. X_Y is X on a site of Y, v a vacancy, ad an adatom and i an interstitial. The levels missed their lab check, by about 15% of the gap against 12 that were measured on substrates, and ordered those no better than chance. HSE06's type of doping was right in 24 of 26 cases. No formation energy was checked against a measurement."], "members": [{"member": "v_S", "note": "HSE06's gap is 2.55 eV.", "HSE06": 0.8, "screened hybrid": 0.8, "r²SCAN+rVV10": 0.81, "rev-vdW-DF2": 0.85}, {"member": "H_S", "note": "HSE06's gap is 2.55 eV.", "HSE06": 0.62, "screened hybrid": 0.64, "r²SCAN+rVV10": 0.66, "rev-vdW-DF2": 0.72}, {"member": "B_S", "note": "HSE06's gap is 2.55 eV.", "HSE06": -0.43, "screened hybrid": -0.38, "r²SCAN+rVV10": -0.33, "rev-vdW-DF2": -0.26}, {"member": "C_S", "note": "HSE06's gap is 2.55 eV.", "HSE06": 0.02, "screened hybrid": 0.0, "r²SCAN+rVV10": 0.06, "rev-vdW-DF2": 0.2}, {"member": "N_S", "note": "HSE06's gap is 2.55 eV.", "HSE06": -0.35, "screened hybrid": -0.33, "r²SCAN+rVV10": -0.27, "rev-vdW-DF2": -0.24}, {"member": "F_S", "note": "HSE06's gap is 2.55 eV.", "HSE06": 0.9, "screened hybrid": 0.91, "r²SCAN+rVV10": 0.87, "rev-vdW-DF2": 0.71}, {"member": "Si_S", "note": "HSE06's gap is 2.55 eV.", "HSE06": -0.23, "screened hybrid": -0.24, "r²SCAN+rVV10": -0.23, "rev-vdW-DF2": -0.03}, {"member": "P_S", "note": "HSE06's gap is 2.55 eV. The defect overlaps its images, so this value depends on the cell's size. In r²SCAN+rVV10 it moves by -0.14 eV from Γ to the zone's boundary. In r²SCAN+rVV10, rev-vdW-DF2 and r²SCAN+rVV10 with spin–orbit coupling a carrier spreads over the cell, unlike in HSE06.", "HSE06": -0.68, "screened hybrid": -0.63, "r²SCAN+rVV10": -0.53, "rev-vdW-DF2": -0.43}, {"member": "Cl_S", "note": "HSE06's gap is 2.55 eV.", "HSE06": 1.03, "screened hybrid": 1.0, "r²SCAN+rVV10": 0.96, "rev-vdW-DF2": 0.85}, {"member": "Ge_S", "note": "HSE06's gap is 2.55 eV.", "HSE06": 0.16, "screened hybrid": 0.16, "r²SCAN+rVV10": 0.16, "rev-vdW-DF2": 0.19}, {"member": "As_S", "note": "HSE06's gap is 2.55 eV. In r²SCAN+rVV10 with spin–orbit coupling a carrier spreads over the cell, unlike in HSE06.", "HSE06": -0.58, "screened hybrid": -0.55, "r²SCAN+rVV10": -0.48, "rev-vdW-DF2": -0.38}, {"member": "Se_S", "note": "No such level was found in or near the gap."}, {"member": "Br_S", "note": "HSE06's gap is 2.55 eV.", "HSE06": 1.0, "screened hybrid": 0.95, "r²SCAN+rVV10": 0.92, "rev-vdW-DF2": 0.81}, {"member": "Sb_S", "note": "HSE06's gap is 2.55 eV.", "HSE06": -0.26, "screened hybrid": -0.22, "r²SCAN+rVV10": -0.21, "rev-vdW-DF2": -0.15}, {"member": "Te_S", "note": "No such level was found in or near the gap."}, {"member": "I_S", "note": "HSE06's gap is 2.55 eV. At the charge -1, r²SCAN+rVV10 has another shape or spin than HSE06, and rev-vdW-DF2 starts from that. At the charge -1 the same atoms were 0.2 eV lower as another defect, in HSE06, which isn't counted.", "HSE06": 1.04, "screened hybrid": 0.97, "r²SCAN+rVV10": 1.03, "rev-vdW-DF2": 1.08}, {"member": "W_S", "note": "HSE06's gap is 2.55 eV. At the charge 0 the same atoms were 0.2 eV lower as another defect, in HSE06, which isn't counted.", "HSE06": 0.76, "screened hybrid": 0.76, "r²SCAN+rVV10": 0.75, "rev-vdW-DF2": 0.79}, {"member": "Au_S", "note": "HSE06's gap is 2.55 eV.", "HSE06": 0.9, "screened hybrid": 0.92, "r²SCAN+rVV10": 0.92, "rev-vdW-DF2": 0.93}], "agreement": {"margin": 0.1, "all methods": {"on_each_member's_sign": {"agree": 14, "disagree": 0, "too_close_to_tell": 2}, "on_each_pair's_order": {"agree": 92, "disagree": 1, "too_close_to_tell": 27}}, "screened hybrid against HSE06": {"on_each_member's_sign": {"agree": 15, "disagree": 0, "too_close_to_tell": 1}, "on_each_pair's_order": {"agree": 102, "disagree": 0, "too_close_to_tell": 18}, "mean_difference": 0.00375, "mean_absolute_difference_as_percent_of_the_mean_size": 4.3, "mean_absolute_difference_in_changes_between_members_as_percent_of_their_mean_size": 5.2}, "r²SCAN+rVV10 against HSE06": {"on_each_member's_sign": {"agree": 15, "disagree": 0, "too_close_to_tell": 1}, "on_each_pair's_order": {"agree": 101, "disagree": 0, "too_close_to_tell": 19}, "mean_difference": 0.0244, "mean_absolute_difference_as_percent_of_the_mean_size": 8.1, "mean_absolute_difference_in_changes_between_members_as_percent_of_their_mean_size": 9.6}, "rev-vdW-DF2 against HSE06": {"on_each_member's_sign": {"agree": 14, "disagree": 0, "too_close_to_tell": 2}, "on_each_pair's_order": {"agree": 97, "disagree": 0, "too_close_to_tell": 23}, "mean_difference": 0.0587, "mean_absolute_difference_as_percent_of_the_mean_size": 21.1, "mean_absolute_difference_in_changes_between_members_as_percent_of_their_mean_size": 21.0}}}]}